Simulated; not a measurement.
{"formula": "Ba4Ir3O10", "space_group": "Cmce", "property": "orbital make-up of the electronic states", "method": {"name": "r²SCAN, with Löwdin's projections of the states", "program": "our DFT code", "known_error": "In our tests on 61 crystals, our DFT code and VASP agreed within 0.05 eV on a centre and 1 point on a share nine times in ten, but another choice of orbitals often changes a share by 10 to 60% of itself, and typically moves a centre by 0.1 eV, or by 0.3 for an early metal's d and 0.7 for a metal's p."}, "notes": ["Our DFT code projects the states on free atoms' orbitals, made orthogonal by Löwdin's method, and our own script averages over energy, so counts and shares are approximate.", "A shell's centre is the mean energy of the middle 80% of its filled states, over all its element's atoms, and its marks are the means around their 10% and 90% points. Its count includes its share of the bonds, so a formally empty shell has one too.", "What a shell has below the lowest energy that is counted, as in the 2s bands of N, O and F, is left out, so its count can be short.", "Energies are from the Fermi level, and states are counted down to −12 eV, or −17 for Ba 5p. A shell may have gaps between its marks, so its centre is a mean and needn't be a level. Weight in a distant band can pull a mark far out, and the centre too.", "Densities of states are of both spins, and are converged to about 5%, except beside narrow peaks and in dips. Those at the Fermi level are averaged over about 0.1 eV, so beside a steep edge they take in its tail.", "The rest of the states lies in shells that aren't named, such as most elements' outer s, or in no orbital, as between the atoms. Most metals' empty p shells aren't projected on, so their neighbours' counts and shares take in part of that weight.", "The empty d shell of Ba is projected on for the shares, and not for the counts.", "The d shell of Ba is wide enough to take in part of the neighbours' states, so its weight at the Fermi level can be too high.", "These states are calculated without spin–orbit coupling, which would split Ba 5p and Ir 5d.", "The remaining notes are on the crystal's structure and ground state.", "Without a U, r²SCAN can turn an insulating oxide or halide with moments into a metal.", "r²SCAN can give a metal moments that are too large, or that the real one lacks, and can choose the wrong order."], "caution": "The crystal's structure or ground state is in some doubt; see the notes after the results.", "structure": {"cell": {"a": 5.775, "b": 13.263, "c": 13.262}, "sites": [["Ba", "8f", 0, 0.0393, 0.3606], ["Ba", "8f", 0, 0.2425, 0.1196], ["Ir", "4a", 0, 0, 0], ["Ir", "8f", 0, 0.121, 0.8514], ["O", "8e", 0.25, 0.3925, 0.25], ["O", "8f", 0, 0.0392, 0.1484], ["O", "8f", 0, 0.2309, 0.3391], ["O", "16g", 0.2292, 0.1125, 0.9671]], "relaxed_in": "r²SCAN", "starting_structure": "a measured one from the Crystallography Open Database"}, "values": {"filled_shells": {"Ba 5p": {"electrons_per_atom": 5.9, "centre_eV": -12.29, "lower_mark_eV": -12.6, "upper_mark_eV": -11.1}, "Ir 5d": {"electrons_per_atom": 6.7, "centre_eV": -4.02, "lower_mark_eV": -7.3, "upper_mark_eV": -0.4}, "O 2p": {"electrons_per_atom": 5.0, "centre_eV": -3.98, "lower_mark_eV": -6.7, "upper_mark_eV": -1.3}}, "states_at_the_fermi_level_per_eV_per_atom": 0.069, "mean_states_per_eV_per_atom_in_ranges_from_the_fermi_level": {"−1.5 to 0 eV": 0.47, "−0.3 to 0 eV": 0.43, "0 to 0.3 eV": 0.17, "0 to 1.5 eV": 0.12}, "shares_at_the_fermi_level_percent": {"Ir 5d": 55, "O 2p": 40, "Ba 5d": 3, "the rest": 2}, "states_at_the_fermi_level_per_eV_per_atom_of_its_element": {"Ba 5d": 0.009, "Ir 5d": 0.21, "O 2p": 0.047}}, "ground_state": {"method": "r²SCAN", "program": "our DFT code", "energy_above_hull_meV_per_atom": 0, "magnetic_order": "ferromagnetic", "kind_of_order_is_decided_in_this_method": false}, "notes_on_the_results": {"notes": ["Within 1.5 eV of the Fermi level the density of states, per eV and atom and averaged over about 0.1 eV, is highest (0.77) at −0.50 eV. It stays above half of that from −0.83 to −0.12 eV. Within 1.5 eV of the Fermi level it is lowest (0.000) at +1.35 eV.", "The remaining notes are on the crystal's structure and ground state.", "The magnetic order is undecided, since the lowest states are too close to rank with confidence.", "Spin–orbit coupling takes the ground state's density of states at the Fermi level from 0.07 to 0.32 per eV per atom.", "Spin–orbit coupling takes the ground state's largest spin moment from 0.21 to 0.11 μB."]}, "run_times": {"this_property": ["Our DFT code, r²SCAN single point with density of states, 2 runs (34 atoms, 108 k-points, 845-point k-mesh for the density of states, spin-polarised): 2.7 to 2.9 min each on 16 vCPUs (AMD EPYC).", "Of these, the runs added for the analysis of the shells used 43 vCPU-minutes.", "Of these, the runs added for the analysis of the Fermi level used 46 vCPU-minutes."]}}